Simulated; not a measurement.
{"formula": "AgI", "space_group": "F-43m", "property": "the electronic and static permittivities, Born charges and optical vibrations at Γ", "method": {"name": "the dielectric response, starting from the crystal as relaxed in RPBE", "program": "our DFT code", "run_in": "RPBE", "as_run": ["Our DFT code calculated the response to a field and the vibrations at Γ by perturbation theory in RPBE, for the relaxed crystal. The k-mesh may be coarse for the vibrations. It wasn't refined further, since a small error in their forces would change the static permittivity by under 4%."], "by_quantity": ["birefringence: RPBE, of the electrons alone, at long wavelengths; in size", "refractive index: RPBE, of the electrons alone, at long wavelengths"], "in_general": "Perturbation theory gives the electronic permittivity and, except in most magnets, the Born charges. Where it can't take the ground state's functional, another stands in. Harmonic vibrations give the ions' part. Against measurements, r²SCAN's electronic permittivity was typically 5% off (HSE06's 2%), at worst 31% high or 66% low, and the top frequency 3%. Across 120 crystals, r²SCAN's static permittivity was typically 4% off below 20, and 21% above. Our DFT code gives the electrons' response and force constants. A repeat uses VASP. Our own scripts take slopes where runs give only forces or Berry phases, impose symmetry and sum rules, find the modes, and apply Gonze and Lee's formulas."}, "notes": ["Our DFT code calculated the response to a field and the vibrations at Γ by perturbation theory in RPBE, for the relaxed crystal. The k-mesh may be coarse for the vibrations. It wasn't refined further, since a small error in their forces would change the static permittivity by under 4%."], "values": {"electronic_permittivity": 4.68, "static_permittivity": 8.3, "refractive_index": 2.163, "birefringence": 0, "lowest_optical_vibration_at_Γ_in_cm⁻¹": 73, "highest_vibration_at_Γ_without_the_longitudinal_shift_in_cm⁻¹": 73, "highest_vibration_at_Γ_with_the_longitudinal_shift_in_cm⁻¹": 97}, "structure": {"cell": {"a": 6.792}, "sites": [["Ag", "4a", 0, 0, 0], ["I", "4c", 0.25, 0.25, 0.25]], "relaxed_in": "RPBE", "starting_structure": "a measured one from the Crystallography Open Database"}, "notes_on_the_results": {"notes": ["Electronic permittivity ε∞, with the ions held: 4.68. Well below the gap and above the vibrations, the mean gives a refractive index of 2.163.", "Born charges in e, as means over directions: Ag +1.34, I −1.34.", "Static permittivity, with the ions free and the cell held: 8.35. The ions' part comes from the vibration at 73 cm⁻¹, whose kinetic energy is 54% Ag and 46% I.", "Optical vibrations at Γ, without the longitudinal shift, in cm⁻¹: 73* (×3). Those marked * are infrared-active. With the field that a long polar wave brings, the highest frequency in any direction is 97 cm⁻¹."]}, "run_times": {"this_calculation": ["Our DFT code, RPBE DFPT Γ-point phonons, permittivity and Born charges with their ground state (2 atoms, 6×6×6 k-mesh, 6×6×6 k-mesh for the field's response in a reduced basis): 26 s on 4 vCPUs (Intel Xeon)."]}}